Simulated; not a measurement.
{"formula": "MgPt(BO3)2", "space_group": "R-3", "property": "Bader charges", "method": {"name": "r²SCAN, with Bader's analysis of the density", "program": "our DFT code", "known_error": "In our tests on over 100 crystals, our DFT code's and VASP's mean charges of an element differed by 0.01 e in the median, and by about 0.3 e at most, in perchlorates, where our DFT code's match a calculation with all the electrons."}, "notes": ["A Bader charge is not an oxidation state: in a salt it's usually smaller, and in an alloy it also counts how the atoms share the space.", "Our own script averages the atoms' charges, and gives any maximum of the density on a bond between two like atoms of a non-metal or metalloid to those atoms.", "The values leave out spin–orbit coupling.", "The remaining notes are on the crystal's structure and ground state.", "In our tests on compounds of Rh, Ir, Pd, Pt or Au with oxygen or a halogen, the gap in r²SCAN was typically 30 to 50% narrower than HSE06's, which may itself be too wide."], "values": {"mean_charges_e": {"Mg": 1.78, "Pt": 1.73, "B": 2.42, "O": -1.39}, "mean_basin_volumes_Å3": {"Mg": 4.7, "Pt": 12.0, "B": 1.5, "O": 12.1}}, "structure": {"cell": {"a": 4.661, "c": 14.709}, "sites": [["Mg", "3a", 0, 0, 0], ["Pt", "3b", 0, 0, 0.5], ["B", "6c", 0, 0, 0.2441], ["O", "18f", 0.0046, 0.2971, 0.2469]], "relaxed_in": "r²SCAN", "starting_structure": "a calculated one, made by putting other elements into a structure from the Materials Project or the Crystallography Open Database and relaxing it with the learned potential PET-OMat"}, "ground_state": {"method": "r²SCAN", "program": "our DFT code", "energy_above_hull_meV_per_atom": 1, "magnetic_order": "none"}, "run_times": {"this_property": ["Our DFT code, r²SCAN single point with Bader charges (10 atoms, 448 k-points): 14 s on 4 vCPUs (AMD EPYC)."]}}